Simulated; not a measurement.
{"material": "amorphous Si₀.₆Al₀.₄O₁.₈ on InAs", "family": "amorphous insulators on silicon, germanium and other cubic channels", "design": {"channel": "InAs", "host": "Si", "guest": "Al", "share": 0.4, "nitrogen": 0}, "what": "one cell of amorphous Si₀.₆Al₀.₄O₁.₈", "formula": "Al16O72Si24", "method": "Quenched from the melt with the learned potential PET-MAD, which also gave the vibrations, and relaxed with its cell in r²SCAN (our DFT code). The gap with vibrations is from one snapshot, so its difference from the gap at rest is noisy. A gap is at Γ. It passes over one filled level for every 20 anions, and up to as many empty ones that are spread over fewer than ten atoms. The optical permittivity is from r²SCAN in VASP.", "check_against_measurements": {"summary": "This method failed its check, against internal photoemission from one group on 12 channels and photoemission from seven groups on silicon. Between channels, a change in the insulator's conduction edge over the channel's valence edge was 0.68 eV off (root mean square), where 0.5 was allowed and predicting no change gives 0.70. A change of insulator was 0.69 eV off for electrons, against 0.64, and 0.87 for holes, against 0.92. Without silica, both were about twice as far off as predicting no change. Against internal photoemission, the conduction edges of insulators other than silica lay 0.5 eV too low on silicon, on average, and 0.5 eV too high on germanium. Barriers for holes were 0.7 eV too high on average, and Al₂O₃'s and HfO₂'s on silicon 0.9 to 2.3 eV too high. Nine of the alloy channels weren't compared, SiGe among them. The channel's gap, which the barrier for electrons subtracts, is unchecked, as are the density, the permittivity and the bonds.", "properties": {}}, "caveats": ["By our own rule, a cell is partly crystallised if its cations' strongest Bragg peak is over half a perfect crystal's. Glassy ones have 0.15 to 0.4 of it, and some lie between.", "The hybrid's gaps of these glasses can miss those of real films by about 2 eV either way. Silica's is 9.9 eV against a measured 8.9 (Afanas'ev and Stesmans, 2000)."], "quench_ps": 13.8, "partly_crystallised": false, "density_g_cm3": 2.245, "optical_permittivity_zz": 2.175, "gap_ev": {"r2scan": 4.944, "hse06": 6.05, "dielectric_dependent_pbe0": 8.983, "dielectric_dependent_pbe0_with_vibrations": 8.829}, "cations": {"Al": {"anions_around": 4.062, "median_bond_angstrom": 1.77}, "Si": {"anions_around": 4.0, "median_bond_angstrom": 1.612}}, "largest_force_left_ev_angstrom": 0.054, "structure_from_learned_potential": {"lattice_angstrom": [[11.839, 0.0, 0.0], [0.0, 11.839, 0.0], [0.0, 0.0, 11.839]], "sites_fractional": [["Al", 0.7343, 0.5473, 0.5868], ["O", 0.7042, 0.836, 0.7999], ["Si", 0.8535, 0.3132, 0.8222], ["O", 0.2377, 0.3499, 0.1896], ["Si", 0.5443, 0.5208, 0.1281], ["Al", 0.0539, 0.3287, 0.4588], ["Al", 0.1131, 0.1929, 0.9801], ["O", 0.8677, 0.2689, 0.9479], ["O", 0.691, 0.2224, 0.6037], ["O", 0.2312, 0.5342, 0.0648], ["O", 0.7172, 0.3391, 0.7966], ["Si", 0.3516, 0.0115, 0.3262], ["Si", 0.8018, 0.1383, 0.6511], ["O", 0.6785, 0.5928, 0.84], ["O", 0.3306, 0.7233, 0.9095], ["O", 0.3164, 0.975, 0.2034], ["O", 0.2608, 0.0062, 0.4245], ["Si", 0.1509, 0.4255, 0.0993], ["O", 0.4704, 0.9571, 0.3673], ["Al", 0.9799, 0.595, 0.2214], ["O", 0.0801, 0.9489, 0.2064], ["O", 0.3949, 0.3711, 0.3681], ["Al", 0.8772, 0.5215, 0.4068], ["Si", 0.3031, 0.6089, 0.154], ["O", 0.9054, 0.901, 0.7041], ["O", 0.8364, 0.999, 0.8917], ["O", 0.4449, 0.2721, 0.9095], ["O", 0.1602, 0.0799, 0.6444], ["O", 0.201, 0.8828, 0.0209], ["O", 0.8653, 0.124, 0.5338], ["Si", 0.9853, 0.8561, 0.177], ["Si", 0.3843, 0.2466, 0.4183], ["O", 0.7356, 0.0362, 0.706], ["O", 0.0179, 0.0862, 0.0127], ["O", 0.8786, 0.8826, 0.2587], ["Si", 0.154, 0.6678, 0.6321], ["Al", 0.1452, 0.5724, 0.4007], ["O", 0.7726, 0.4861, 0.0213], ["Si", 0.9094, 0.0077, 0.0048], ["O", 0.0804, 0.7763, 0.6062], ["O", 0.643, 0.2328, 0.0214], ["O", 0.8101, 0.3035, 0.1811], ["Si", 0.2063, 0.1296, 0.7608], ["Al", 0.1927, 0.1048, 0.5067], ["O", 0.629, 0.4629, 0.2134], ["O", 0.5163, 0.2824, 0.7092], ["Al", 0.8296, 0.2608, 0.3232], ["Si", 0.3855, 0.9752, 0.8461], ["Si", 0.6661, 0.5446, 0.9628], ["Si", 0.4362, 0.2073, 0.7905], ["O", 0.1541, 0.4201, 0.3956], ["Al", 0.1923, 0.9891, 0.1218], ["O", 0.6423, 0.4408, 0.6114], ["O", 0.934, 0.8829, 0.0497], ["Si", 0.7349, 0.7413, 0.4943], ["Si", 0.63, 0.1781, 0.4764], ["Al", 0.7832, 0.2188, 0.0566], ["O", 0.2201, 0.1393, 0.084], ["Si", 0.605, 0.9471, 0.3872], ["O", 0.6901, 0.6867, 0.6212], ["O", 0.67, 0.9853, 0.2756], ["O", 0.8858, 0.1151, 0.3235], ["O", 0.8544, 0.7954, 0.5042], ["O", 0.6397, 0.8213, 0.4365], ["O", 0.3315, 0.7366, 0.1239], ["O", 0.208, 0.6196, 0.5167], ["O", 0.4995, 0.2107, 0.4807], ["O", 0.9147, 0.3635, 0.395], ["O", 0.2472, 0.5778, 0.2822], ["O", 0.1162, 0.3368, 0.0082], ["O", 0.0081, 0.9667, 0.4776], ["O", 0.274, 0.2282, 0.4915], ["O", 0.3139, 0.2145, 0.7352], ["O", 0.6402, 0.0429, 0.4823], ["Si", 0.9857, 0.4663, 0.6651], ["O", 0.4899, 0.6883, 0.7529], ["O", 0.0202, 0.7247, 0.1773], ["Si", 0.3169, 0.8169, 0.0082], ["Si", 0.7971, 0.932, 0.7773], ["O", 0.1162, 0.1941, 0.8352], ["O", 0.4097, 0.9164, 0.9698], ["O", 0.2634, 0.6887, 0.7099], ["O", 0.5526, 0.4395, 0.0054], ["O", 0.8188, 0.0745, 0.0994], ["O", 0.5999, 0.6256, 0.0558], ["O", 0.0635, 0.1762, 0.4411], ["O", 0.6985, 0.2447, 0.3835], ["O", 0.7487, 0.6064, 0.4447], ["O", 0.4209, 0.5396, 0.1762], ["O", 0.0697, 0.57, 0.6881], ["Al", 0.3192, 0.2195, 0.1626], ["Si", 0.368, 0.7412, 0.7775], ["O", 0.004, 0.5959, 0.3744], ["O", 0.2616, 0.0334, 0.8442], ["O", 0.8786, 0.2125, 0.7318], ["O", 0.4468, 0.2762, 0.1225], ["Al", 0.8078, 0.006, 0.2374], ["O", 0.8463, 0.5355, 0.2539], ["Al", 0.6325, 0.7146, 0.7627], ["Al", 0.7685, 0.4493, 0.1652], ["Si", 0.6382, 0.3306, 0.6866], ["Al", 0.2766, 0.4274, 0.3111], ["O", 0.9246, 0.4232, 0.7813], ["O", 0.3666, 0.1593, 0.3028], ["O", 0.3848, 0.8764, 0.7522], ["O", 0.8791, 0.5094, 0.577], ["Al", 0.9668, 0.8597, 0.5772], ["O", 0.4743, 0.0763, 0.8118], ["O", 0.0432, 0.3653, 0.5976], ["Si", 0.9577, 0.0836, 0.4421], ["Si", 0.5253, 0.2954, 0.0154], ["O", 0.0483, 0.478, 0.1683]]}, "structure_after_r2scan": {"lattice_angstrom": [[11.91, -0.314, -0.126], [-0.314, 11.644, 0.292], [-0.126, 0.292, 12.056]], "sites_fractional": [["Al", 0.7451, 0.5496, 0.5809], ["O", 0.7132, 0.8223, 0.7999], ["Si", 0.8484, 0.3105, 0.8188], ["O", 0.2308, 0.344, 0.1982], ["Si", 0.5457, 0.5225, 0.1263], ["Al", 0.0536, 0.3321, 0.4634], ["Al", 0.1139, 0.19, 0.9806], ["O", 0.856, 0.2712, 0.946], ["O", 0.6903, 0.2168, 0.6017], ["O", 0.2304, 0.5339, 0.0696], ["O", 0.7159, 0.3352, 0.7858], ["Si", 0.3463, 0.006, 0.3352], ["Si", 0.8021, 0.1364, 0.6487], ["O", 0.6752, 0.5823, 0.8396], ["O", 0.3262, 0.7276, 0.9051], ["O", 0.3108, 0.9666, 0.2159], ["O", 0.2566, 0.9979, 0.4315], ["Si", 0.1474, 0.4209, 0.1043], ["O", 0.4666, 0.9553, 0.374], ["Al", 0.9815, 0.5849, 0.2197], ["O", 0.076, 0.9421, 0.2002], ["O", 0.3955, 0.3705, 0.3654], ["Al", 0.8823, 0.5236, 0.4073], ["Si", 0.3097, 0.6078, 0.1533], ["O", 0.917, 0.9069, 0.7201], ["O", 0.8244, 0.0012, 0.8923], ["O", 0.4518, 0.2803, 0.8997], ["O", 0.1545, 0.082, 0.6469], ["O", 0.2055, 0.8794, 0.0235], ["O", 0.8696, 0.1312, 0.5361], ["Si", 0.9727, 0.8527, 0.1754], ["Si", 0.3858, 0.2419, 0.4176], ["O", 0.7391, 0.023, 0.6968], ["O", 0.0048, 0.0927, 0.0109], ["O", 0.8734, 0.879, 0.2599], ["Si", 0.1584, 0.677, 0.6276], ["Al", 0.1556, 0.5797, 0.3978], ["O", 0.7712, 0.4891, 0.0276], ["Si", 0.8949, 0.0117, 0.0062], ["O", 0.0825, 0.7847, 0.6169], ["O", 0.6353, 0.2363, 0.0302], ["O", 0.8076, 0.3016, 0.1825], ["Si", 0.206, 0.1289, 0.7605], ["Al", 0.1859, 0.0941, 0.5083], ["O", 0.6262, 0.4596, 0.2124], ["O", 0.514, 0.2893, 0.6955], ["Al", 0.8316, 0.2612, 0.3241], ["Si", 0.3899, 0.9789, 0.8398], ["Si", 0.6661, 0.5453, 0.9658], ["Si", 0.436, 0.2172, 0.7845], ["O", 0.1612, 0.4251, 0.4058], ["Al", 0.1949, 0.978, 0.1254], ["O", 0.6526, 0.436, 0.5923], ["O", 0.9156, 0.8835, 0.0527], ["Si", 0.738, 0.7493, 0.497], ["Si", 0.631, 0.1778, 0.4745], ["Al", 0.7763, 0.2219, 0.0588], ["O", 0.2173, 0.1329, 0.0855], ["Si", 0.6013, 0.9473, 0.3888], ["O", 0.6922, 0.681, 0.6194], ["O", 0.6667, 0.9872, 0.2783], ["O", 0.8824, 0.1132, 0.3288], ["O", 0.8512, 0.8183, 0.5199], ["O", 0.6379, 0.82, 0.4382], ["O", 0.3421, 0.7378, 0.1175], ["O", 0.2052, 0.6461, 0.5086], ["O", 0.5025, 0.2074, 0.4766], ["O", 0.9182, 0.3635, 0.3975], ["O", 0.2556, 0.5778, 0.2806], ["O", 0.1149, 0.334, 0.0125], ["O", 0.0161, 0.9777, 0.4898], ["O", 0.2794, 0.2168, 0.4919], ["O", 0.3121, 0.2218, 0.7338], ["O", 0.6416, 0.0412, 0.481], ["Si", 0.9895, 0.4634, 0.6608], ["O", 0.4898, 0.6884, 0.7582], ["O", 0.0057, 0.7213, 0.1713], ["Si", 0.3187, 0.8182, 0.0026], ["Si", 0.8021, 0.9282, 0.7805], ["O", 0.1242, 0.1882, 0.8393], ["O", 0.4131, 0.9213, 0.9646], ["O", 0.2699, 0.6916, 0.7041], ["O", 0.5504, 0.443, 0.0073], ["O", 0.8108, 0.0741, 0.1002], ["O", 0.6069, 0.6297, 0.0524], ["O", 0.0656, 0.1832, 0.4393], ["O", 0.7018, 0.2496, 0.3838], ["O", 0.7633, 0.6203, 0.4445], ["O", 0.4245, 0.539, 0.172], ["O", 0.0783, 0.5681, 0.6801], ["Al", 0.3117, 0.2176, 0.1669], ["Si", 0.372, 0.7436, 0.7773], ["O", 0.0137, 0.5923, 0.3679], ["O", 0.265, 0.0263, 0.835], ["O", 0.8735, 0.2093, 0.7355], ["O", 0.4342, 0.2755, 0.1127], ["Al", 0.8043, 0.0032, 0.2395], ["O", 0.8455, 0.5297, 0.2584], ["Al", 0.634, 0.7044, 0.7583], ["Al", 0.7634, 0.4472, 0.1686], ["Si", 0.6404, 0.3273, 0.675], ["Al", 0.274, 0.4232, 0.3157], ["O", 0.9255, 0.4224, 0.7754], ["O", 0.3635, 0.1564, 0.3051], ["O", 0.3959, 0.8816, 0.75], ["O", 0.8862, 0.5092, 0.5708], ["Al", 0.9712, 0.8691, 0.5947], ["O", 0.4771, 0.0869, 0.8066], ["O", 0.0412, 0.3613, 0.5994], ["Si", 0.9567, 0.0895, 0.4471], ["Si", 0.5198, 0.2966, 0.0138], ["O", 0.0469, 0.4698, 0.1701]]}, "run_times": ["r²SCAN and HSE06 on the channel's crystal in our DFT code (8 atoms): 52 s on 16 vCPUs (AMD EPYC).", "melt, quench and vibrations of the glass with PET-MAD, 6 runs (112 atoms): 2,626 to 3,510 s each on 4 vCPUs (AMD EPYC).", "r²SCAN relaxation of the glass in our DFT code, 6 runs (112 atoms): 91 to 248 s each on 16 vCPUs (AMD EPYC, Intel Xeon).", "levels of the glass in our DFT code, once with HSE06 and twice with dielectric-dependent PBE0, 6 runs (112 atoms): 170 to 353 s each on 16 vCPUs (AMD EPYC, Intel Xeon).", "melt and quench of the insulator on the channel with PET-MAD, 10 runs (282 atoms): 1,444 to 2,206 s each on 16 vCPUs (AMD EPYC).", "r²SCAN relaxation of the stack in our DFT code, 10 runs (282 atoms): 277 to 1,041 s each on 16 vCPUs (AMD EPYC, Intel Xeon)."]}